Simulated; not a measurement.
{"material": "amorphous MgSiO₃ on GaN", "family": "amorphous insulators on GaN and silicon carbide", "design": {"channel": "GaN", "host": "Si", "guest": "Mg", "share": 0.5, "nitrogen": 0}, "what": "band alignment of amorphous MgSiO₃ on GaN(0001)", "method": "The line-up is the mean of 10 stacks in r²SCAN, and the insulator's edges are the median of 6 vibrating cells in dielectric-dependent PBE0. All were quenched with the learned potential PET-MAD. The channel's edges are HSE06's, with spin–orbit coupling. The code is our DFT code, but for the channel's lattice and spin–orbit shift and the permittivity, which are VASP's. The interfaces are abrupt, with no interlayer. A stack has a gap if r²SCAN gives it over 0.3 eV at its one k-point. The others are averaged in, and the barriers are unsound if they are the majority. The optical permittivity is from r²SCAN in VASP.", "check_against_measurements": {"summary": "Barriers for holes were compared with 18 photoemission values from three groups, mostly of simple oxides on GaN. A change of insulator within one group's values was 0.63 eV off, against 1.03 eV for predicting no change, but among the metal oxides alone it was hardly better than predicting no change. Barriers for electrons failed the same check (1.6 eV off, no better than no change), and oxynitrides, the interface's own dipole and the other properties are unchecked.", "properties": {"barrier for holes": {"bar": "missed, with an error in a change of 0.63 eV, where 0.5 was allowed and predicting no change gives 1.03", "least_change_taken_as_resolved": "0.65 eV"}}, "failed": {"barrier for electrons": "an error in a change of 1.63 eV, against a bar of 0.50 and 1.60 for predicting no change"}}, "known_limit": "Against 12 measured cases on GaN and SiC, ten of this method's conduction edges were within about 0.8 eV, as often high as low. MgO's was about 3 eV too low, and that of an oxide of Al and Ti 1.5 eV too high. So a change in the barrier for electrons between insulators was no better than predicting none.", "caveats": ["By our own rule, a cell is partly crystallised if its cations' strongest Bragg peak is over half a perfect crystal's. Glassy ones have 0.15 to 0.4 of it, and some lie between.", "The hybrid's gaps of these glasses can miss those of real films by about 2 eV either way. Silica's is 9.9 eV against a measured 8.9 (Afanas'ev and Stesmans, 2000), and MgO's barriers on GaN are 2.3 eV for holes and 0.1 for electrons, against a measured 1.2 and 2.8 (Supardan and colleagues, 2019)."], "against_photoemission": "This very pair wasn't compared. In the check's MgO on GaN, the insulator's conduction edge over the channel's valence edge is 2.91 eV below one group's measured value, and the barrier for holes is 1.12 eV above one group's measured value. In the check's SiO₂ on GaN, the barrier for holes is within 0.1 eV of the median of 2 series of measurements (whose values span 1.2 eV). This design may miss by another amount.", "percent_of_stacks_with_a_gap": 100.0, "channel_gap_ev": 3.154, "values": {"electron_barrier_ev": 2.912, "hole_barrier_ev": 1.794, "insulator_gap_ev": 7.86, "density_g_cm3": 2.592, "optical_permittivity": 2.401}, "standard_errors_of_sampling": {"electron_barrier_ev": 0.173, "hole_barrier_ev": 0.179, "insulator_gap_ev": 0.071, "density_g_cm3": 0.024, "optical_permittivity": 0.014}, "partly_crystallised_but_counted_with_the_rest": {"stacks": "0 of 10", "cells_of_the_glass": "0 of 6"}, "definitions": "The barrier for holes is the channel's valence edge less the insulator's, and that for electrons is the insulator's conduction edge less the channel's. By our own rule, the glass's valence edge passes over one filled level for every 20 anions, which in oxides usually puts it 0.2 to 0.7 eV under the highest, and with nitrogen can put it further. Its conduction edge passes over up to as many empty levels that are spread over fewer than ten atoms.", "run_times": ["r²SCAN and HSE06 on the channel's crystal in our DFT code (4 atoms): 11 s on 16 vCPUs (Intel Xeon).", "melt, quench and vibrations of the glass with PET-MAD, 6 runs (120 atoms): 3,242 to 4,259 s each on 4 vCPUs (AMD EPYC).", "r²SCAN relaxation of the glass in our DFT code, 6 runs (120 atoms): 161 to 710 s each on 16 vCPUs (Intel Xeon).", "levels of the glass in our DFT code, once with HSE06 and twice with dielectric-dependent PBE0, 6 runs (120 atoms): 285 to 844 s each on 16 vCPUs (AMD EPYC, Intel Xeon).", "melt and quench of the insulator on the channel with PET-MAD, 10 runs (307 atoms): 911 to 2,134 s each on 16 vCPUs (AMD EPYC, Intel Xeon).", "r²SCAN relaxation of the stack in our DFT code, 10 runs (397 atoms): 292 to 1,177 s each on 16 vCPUs (AMD EPYC, Intel Xeon)."]}